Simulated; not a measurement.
{"formula": "Sn2(SO4)3", "space_group": "P-1", "property": "Bader charges", "method": {"name": "r²SCAN, with Bader's analysis of the density", "program": "our DFT code", "known_error": "In our tests on over 100 crystals, our DFT code's and VASP's mean charges of an element differed by 0.01 e in the median, and by about 0.3 e at most, in perchlorates, where our DFT code's match a calculation with all the electrons."}, "notes": ["Sites are numbered by element in the order of the structure's list, and are given only where an element's atoms differ by 0.05 e or more.", "A Bader charge is not an oxidation state: in a salt it's usually smaller, and in an alloy it also counts how the atoms share the space.", "Our own script averages the atoms' charges, and gives any maximum of the density on a bond between two like atoms of a non-metal or metalloid to those atoms.", "The values leave out spin–orbit coupling.", "The remaining notes are on the crystal's structure and ground state.", "The gap in r²SCAN is typically 20 to 30% too narrow, by our tests."], "values": {"mean_charges_e": {"Sn": 2.21, "S": 4.09, "O": -1.39}, "charges_of_unlike_sites_e": {"Sn1": 2.75, "Sn2": 2.76, "Sn3": 1.67}, "mean_basin_volumes_Å3": {"Sn": 16.0, "S": 3.5, "O": 15.3}}, "structure": {"cell": {"a": 4.866, "b": 8.196, "c": 12.192, "alpha": 89.03, "beta": 86.52, "gamma": 73.25}, "sites": [["Sn", "1a", 0, 0, 0], ["Sn", "1b", 0, 0, 0.5], ["Sn", "2i", 0.2101, 0.4787, 0.2439], ["S", "2i", 0.1388, 0.8433, 0.7501], ["S", "2i", 0.3689, 0.2855, 0.5146], ["S", "2i", 0.3654, 0.2787, 0.9579], ["O", "2i", 0.0436, 0.7011, 0.7125], ["O", "2i", 0.0585, 0.0676, 0.1566], ["O", "2i", 0.109, 0.9748, 0.6613], ["O", "2i", 0.1951, 0.3579, 0.6108], ["O", "2i", 0.2065, 0.3582, 0.0564], ["O", "2i", 0.2795, 0.1391, 0.4688], ["O", "2i", 0.2917, 0.1146, 0.9339], ["O", "2i", 0.3139, 0.7768, 0.0243], ["O", "2i", 0.3248, 0.7912, 0.4511], ["O", "2i", 0.3217, 0.3847, 0.8609], ["O", "2i", 0.3746, 0.4025, 0.4241], ["O", "2i", 0.4346, 0.7893, 0.7814]], "relaxed_in": "r²SCAN", "starting_structure": "a calculated one from the Open Quantum Materials Database"}, "ground_state": {"method": "r²SCAN", "program": "our DFT code", "energy_above_hull_meV_per_atom": 1, "magnetic_order": "none"}, "notes_on_the_results": {"notes": ["The basins leave out 3% of the cell, where the density is under 0.001 electrons per bohr³."]}, "run_times": {"this_property": ["Our DFT code, r²SCAN single point with Bader charges (34 atoms, 96 k-points): 39 s on 16 vCPUs (AMD EPYC)."]}}